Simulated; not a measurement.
{"formula": "Ba2In4GaGe3", "space_group": "P-4m2", "property": "relaxed structure and formation energy", "method": {"name": "r²SCAN", "program": "dft", "known_error": "On alloys and other crystals with few anions or none in our tests, it missed measured formation enthalpies by 0.05 eV per atom and volumes by 1.5% on average. Its competing phases and elements may have used any of our builds. Put on one zero, their energies agreed within 0.13 meV per atom in nine of ten, but about one magnetic run in fifty ended in another state."}, "notes": ["A learned potential took the relaxation's first steps, and DFT finished it. No distortion of lower symmetry was looked for, except any that an order of spins or orbitals brings, so the crystal may be unstable against one.", "The hull is built from a list of measured and predicted phases of these elements, in the same method. Most of those were relaxed by a learned potential and then loosely by DFT, which in a few left the potential's cell as it was.", "The states at the Fermi level are averaged over about 0.1 eV.", "A label such as In1 counts that element's sites, in the structure's order.", "Our list of phases has no other structure of this formula, so none was compared."], "values": {"formation_energy_eV_per_atom": -0.406, "energy_above_hull_meV_per_atom": 67, "cohesive_energy_eV_per_atom": 3.22, "band_gap_eV": 0.0, "states_at_fermi_level_per_eV_per_atom": 0.26, "unenhanced_sommerfeld_coefficient_mJ_per_K2_per_mol_of_atoms": 0.61, "density_g_per_cm3": 6.27, "volume_Å3_per_atom": 27.06, "magnetic_order": "none", "dimensions_of_bonding": 3, "is_polar": false, "nearest_neighbours_Å": {"In–Ge": 2.73, "In–Ga": 2.83, "Ba–Ga": 3.57}, "neighbours": {"Ba": "2 Ga at 3.57 Å, 6 Ge (2 at 3.57 and 4 at 3.86 Å) and 9 In (4 at 3.76, 4 at 3.78 and 1 at 3.81 Å) [1 more Ge at 4.11 Å]", "In1 and In2": "4 Ge at 2.84 Å, 4 In at 3.56 Å and 4 Ba at 3.76 Å", "In3": "3 Ge (1 at 2.73 and 2 at 2.83 Å), 2 Ga at 2.83 Å and 5 Ba (4 at 3.78 and 1 at 3.81 Å)", "Ga": "4 In at 2.83 Å, 4 Ge at 3.56 Å and 4 Ba at 3.57 Å", "Ge1": "4 In at 2.83 Å, 4 Ga at 3.56 Å and 4 Ba at 3.57 Å", "Ge2": "5 In (1 at 2.73 and 4 at 2.84 Å) and 4 Ba at 3.86 Å [1 more Ba at 4.11 Å]"}, "lowest_mixture_of_other_formulas": [{"formula": "BaIn4", "space_group": "I4/mmm", "share_of_atoms": 0.5, "formation_energy_eV_per_atom": -0.513, "structure_is_from": "the Materials Project"}, {"formula": "BaGa2Ge2", "space_group": "Pnma", "share_of_atoms": 0.25, "formation_energy_eV_per_atom": -0.49, "structure_is_by_analogy": true}, {"formula": "BaGe2", "space_group": "Pnma", "share_of_atoms": 0.15, "formation_energy_eV_per_atom": -0.631, "structure_is_from": "the Materials Project"}, {"formula": "Ge", "share_of_atoms": 0.1}], "energy_above_that_mixture_meV_per_atom": 67}, "structure": {"cell": {"a": 5.04, "c": 10.654}, "sites": [["Ba", "2g", 0, 0.5, 0.2623], ["In", "1a", 0, 0, 0], ["In", "1b", 0.5, 0.5, 0], ["In", "2g", 0, 0.5, 0.62], ["Ga", "1c", 0.5, 0.5, 0.5], ["Ge", "1d", 0, 0, 0.5], ["Ge", "2g", 0, 0.5, 0.8761]], "relaxed_in": "r²SCAN", "before_relaxation": {"source": "a calculated one from the Alexandria database", "space_group": "P-4m2", "cell": {"a": 5.098, "c": 10.735}, "sites": [["Ba", "2g", 0, 0.5, 0.2615], ["In", "1a", 0, 0, 0], ["In", "1b", 0.5, 0.5, 0], ["In", "2g", 0, 0.5, 0.6202], ["Ga", "1c", 0.5, 0.5, 0.5], ["Ge", "1d", 0, 0, 0.5], ["Ge", "2g", 0, 0.5, 0.8765]]}}, "notes_on_the_results": {"notes": ["The formation energy is relative to bcc Ba, tetragonal In, α-Ga and diamond Ge.", "No moments survive from a start with parallel spins."]}, "run_times": {"relaxation_and_ground_state": ["The learned potential PET-MAD, first guess at the structure, which DFT may not use (10 atoms): 9 s on 4 vCPUs (AMD EPYC).", "r²SCAN single point, 4 runs (10 atoms): from 13 s (128 k-points, light settings) to 27 s (384 k-points) on 4 vCPUs (Intel Xeon), summing to 79 s.", "r²SCAN relaxation, 2 runs (10 atoms): 11 s (144 k-points, 5 steps) and 19 s (384 k-points, 4 steps) on 16 vCPUs (AMD EPYC).", "r²SCAN single point with band energies (10 atoms, 192 k-points, bands at 108 k-points): 14 s on 16 vCPUs (Intel Xeon).", "Together these used 18 vCPU-minutes."]}}